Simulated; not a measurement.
{"formula": "FeTa2F12", "space_group": "P-1", "property": "electric field gradients and quadrupole couplings", "method": {"name": "r²SCAN+U+rVV10 (U = 2.5 eV on Fe)", "program": "dft", "known_error": "In our tests on 74 crystals, none a known magnet or with a U, 83 quadrupole couplings lay typically 10% from the measured ones, but small ones can be far off, and in four salts with nearly degenerate d orbitals Fe's Mössbauer splittings were mostly 1.6 to 3 times too large."}, "notes": ["The gradients are for atoms at rest. Vzz is the tensor's principal value of largest size. A coupling is the size of eQVzz/h, for the isotope's tabulated quadrupole moment Q (Stone, IAEA, INDC(NDS)-0833, 2021). A site's number counts its element's sites in the structure's order.", "Spin–orbit coupling is left out, which can move the gradients at and beside Ta. In our tests it moved some heavy elements' by next to nothing, and Bi's in Bi₂Se₃ by over half.", "The gradients are those of the magnetic state, whose order, uneven filling of the orbitals or slight distortion can give a site a gradient or an asymmetry that the structure's symmetry forbids. Where it makes a site's atoms differ, the largest is given. An NQR line leaves out the hyperfine field of that order, which would split it.", "The remaining notes are on the crystal's structure and ground state.", "In our tests on five chlorides and bromides, the gap in r²SCAN with a U was up to 1.5 eV too narrow. We have tested no fluoride, whose gap may be several eV too narrow.", "r²SCAN+U+rVV10 can choose the wrong magnetic order, or give one to a crystal that really has none."], "caution": "The crystal's structure or ground state is in some doubt; see the notes after the results.", "structure": {"cell": {"a": 4.951, "b": 5.443, "c": 8.731, "alpha": 74.61, "beta": 90.15, "gamma": 63.06}, "sites": [["Fe", "1a", 0, 0, 0], ["Ta", "2i", 0.2586, 0.517, 0.7266], ["F", "2i", 0.0323, 0.2608, 0.4528], ["F", "2i", 0.0061, 0.7308, 0.8663], ["F", "2i", 0.0719, 0.2655, 0.7994], ["F", "2i", 0.4511, 0.742, 0.0688], ["F", "2i", 0.4515, 0.7441, 0.71], ["F", "2i", 0.4608, 0.7357, 0.3711]], "relaxed_in": "r²SCAN+U+rVV10 (U = 2.5 eV on Fe)", "starting_structure": "a guess, made by putting other elements into another crystal's structure, and relaxing or resizing it with learned potentials"}, "values": {"sites": {"Fe": {"Vzz_1e21_V_per_m2": 18.5, "asymmetry": 0.04}, "Ta": {"Vzz_1e21_V_per_m2": 7.23, "asymmetry": 0.26, "Vzz_axis": "at 29° to its shortest bond (to F)", "isotope": "181Ta", "quadrupole_coupling_size_MHz": 554, "highest_NQR_line_MHz": 118}, "F1": {"Vzz_1e21_V_per_m2": 3.23, "asymmetry": 0.08}, "F2": {"Vzz_1e21_V_per_m2": 7.64, "asymmetry": 0.22}, "F3": {"Vzz_1e21_V_per_m2": 7.63, "asymmetry": 0.17}, "F4": {"Vzz_1e21_V_per_m2": 8.5, "asymmetry": 0.25}, "F5": {"Vzz_1e21_V_per_m2": 3.84, "asymmetry": 0.17}, "F6": {"Vzz_1e21_V_per_m2": 3.61, "asymmetry": 0.11}}}, "ground_state": {"method": "r²SCAN+U+rVV10", "program": "dft", "energy_above_hull_meV_per_atom": 0, "magnetic_order": "ferromagnetic", "kind_of_order_is_decided_in_this_method": false}, "notes_on_the_results": {"notes": ["By Löwdin's projections, Ta's d orbitals hold 2.51 electrons, and dxy + dx²−y² − (dxz + dyz)/2 − dz² is +0.02, with z along the axis of Vzz. These counts move charge from anions to cations, so they compare only between sites with like neighbours, and to about 0.03 electron. A positive imbalance makes Vzz more positive, but uneven p orbitals, which aren't counted, often outweigh it.", "The remaining notes are on the crystal's structure and ground state.", "The magnetic order is undecided, since the lowest states are too close to rank with confidence.", "The gap depends on the order: in r²SCAN+U+rVV10 and on the same k-points, another state, with opposed spins and no net moment, has a gap that is 0.05 eV wider.", "The electrons with a U may settle in several states, and this is the lowest that a search found in this cell."]}, "run_times": {"this_property": ["r²SCAN+U+rVV10 single point with electric field gradients (15 atoms, 224 k-points, spin-polarised): 31 s on 16 vCPUs (AMD EPYC).", "r²SCAN+U+rVV10 single point (15 atoms, 224 k-points, spin-polarised): 40 s on 16 vCPUs (AMD EPYC).", "Together these used 19 vCPU-minutes."]}}